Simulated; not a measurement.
{"formula": "La6SnAs2Se3", "space_group": "C2/m", "property": "Mössbauer parameters", "of": {"nucleus": "119Sn"}, "method": {"name": "r²SCAN+rVV10", "program": "dft", "known_error": "In our tests its isomer shifts missed 27 measured ones by 0.12 mm/s on average, and its splittings were typically a quarter off, and too large for tin(II)."}, "notes": ["The parameters are for atoms at rest. Velocities are for the γ ray of 23.87 keV. The splitting has the sign of eQVzz, for the excited level's tabulated quadrupole moment Q of −132 mb (Stone, IAEA, INDC(NDS)-0833, 2021).", "The isomer shift is against CaSnO₃ or SnO₂, from the density at the nucleus by a straight line that is fitted to the measured shifts of 27 sites. How well it ranks similar crystals hasn't been tested.", "Spin–orbit coupling is left out, which can move the gradients at and beside Sn. In our tests it moved some heavy elements' by next to nothing, and Bi's in Bi₂Se₃ by over half."], "values": {"sites": {"Sn": {"isomer_shift_mm_per_s": 2.02, "quadrupole_splitting_mm_per_s": 0.08, "Vzz_1e21_V_per_m2": -0.97, "asymmetry": 0.39, "Vzz_axis": "at 44° to its shortest bond (to La)"}}}, "structure": {"cell": {"a": 19.109, "b": 4.397, "c": 8.758, "beta": 102.97}, "sites": [["La", "4i", 0.1686, 0, 0.0908], ["La", "4i", 0.1689, 0, 0.5781], ["La", "4i", 0.4975, 0, 0.7434], ["Sn", "2a", 0, 0, 0], ["As", "4i", 0.3316, 0, 0.6641], ["Se", "2c", 0, 0, 0.5], ["Se", "4i", 0.3338, 0, 0.1683]], "relaxed_in": "r²SCAN+rVV10", "starting_structure": "a calculated one from the Alexandria database"}, "ground_state": {"method": "r²SCAN+rVV10", "program": "dft", "energy_above_hull_meV_per_atom": 18, "magnetic_order": "none"}, "notes_on_the_results": {"notes": ["At Sn, a coarser mesh of k-points changes the quadrupole splitting by 0.01 mm/s.", "By Löwdin's projections, Sn's valence shell holds 1.36 s and 3.20 p electrons, of which the p orbital along the axis of Vzz holds 1.07 electrons, and the two across it 1.07 each on average. These counts move charge from anions to cations, so they compare only between sites with like neighbours, and to about 0.03 electron. In our tests an imbalance of under 0.2 electron followed the gradient poorly. In a few test crystals an s electron was worth about +3.6 mm/s of shift, and a p electron −0.4."]}, "run_times": {"this_property": ["r²SCAN+rVV10 single point with electric field gradients, 2 runs (12 atoms): 21 s (288 k-points) and 30 s (600 k-points) on 16 vCPUs (AMD EPYC).", "r²SCAN+rVV10 single point (12 atoms, 288 k-points): 34 s on 16 vCPUs (AMD EPYC).", "Together these used 23 vCPU-minutes."]}}